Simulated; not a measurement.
{"series": "AlN with 4 X on cation sites and 4 C on anion sites, in a cell of 48 formula units, stress-free", "what_changes": "the element X", "about": "These values are gathered from the members' own records, and the series may have further members that aren't given here. A pair of members is compared in the methods that have both. The methods disagree on it if two put it in opposite orders, each by more than any stated margin, and it's otherwise too close to tell if one is within that margin. Signs are counted likewise. A percentage is null where the mean size is within the margin. Agreement between methods doesn't show that they're right.", "quantities": [{"quantity": "the rock salt phase's energy over the wurtzite phase's, in meV per formula unit", "methods_and_checks": ["DFT, from structures that the learned potential PET-MAD proposed. Each semilocal functional has its own relaxations, and any other method is a single point on those of r²SCAN+rVV10. Rock salt's cations are always quasi-random. The nearest checks against measurements follow, for r²SCAN+rVV10. The dopant's share past which rock salt is lower than wurtzite, against where it first appears in films: 33% off on 4 values (mark 25%). This missed our marks. It's 49% against 35 to 40% in AlScN, 37% against 58% in ZnMgO, and 19% against 30% in AlCrN."], "members": [{"member": "Si", "r²SCAN+rVV10": 399.4, "r²SCAN": 440.6, "PBEsol": 293.0, "LDA": 281.8, "HSE06": 385.7}, {"member": "Ti", "r²SCAN+rVV10": 251.1, "r²SCAN": 293.4, "PBEsol": 156.0, "LDA": 140.7, "HSE06": 243.0}, {"member": "Hf", "r²SCAN+rVV10": 297.8, "r²SCAN": 339.6, "PBEsol": 201.2, "LDA": 190.9, "HSE06": 290.9}], "agreement": {"margin": 2.0, "all methods": {"on_each_member's_sign": {"agree": 3, "disagree": 0}, "on_each_pair's_order": {"agree": 3, "disagree": 0}}, "r²SCAN against r²SCAN+rVV10": {"on_each_member's_sign": {"agree": 3, "disagree": 0}, "on_each_pair's_order": {"agree": 3, "disagree": 0}, "mean_difference": 41.8, "mean_absolute_difference_as_percent_of_the_mean_size": 13.2, "mean_absolute_difference_in_changes_between_members_as_percent_of_their_mean_size": 0.7}, "PBEsol against r²SCAN+rVV10": {"on_each_member's_sign": {"agree": 3, "disagree": 0}, "on_each_pair's_order": {"agree": 3, "disagree": 0}, "mean_difference": -99.4, "mean_absolute_difference_as_percent_of_the_mean_size": 31.4, "mean_absolute_difference_in_changes_between_members_as_percent_of_their_mean_size": 7.6}, "LDA against r²SCAN+rVV10": {"on_each_member's_sign": {"agree": 3, "disagree": 0}, "on_each_pair's_order": {"agree": 3, "disagree": 0}, "mean_difference": -112.0, "mean_absolute_difference_as_percent_of_the_mean_size": 35.3, "mean_absolute_difference_in_changes_between_members_as_percent_of_their_mean_size": 7.2}, "HSE06 against r²SCAN+rVV10": {"on_each_member's_sign": {"agree": 3, "disagree": 0}, "on_each_pair's_order": {"agree": 3, "disagree": 0}, "mean_difference": -9.57, "mean_absolute_difference_as_percent_of_the_mean_size": 3.0, "mean_absolute_difference_in_changes_between_members_as_percent_of_their_mean_size": 4.6}}}, {"quantity": "the wurtzite phase's gap, in eV", "methods_and_checks": ["DFT, from structures that the learned potential PET-MAD proposed. Each semilocal functional has its own relaxations, and any other method is a single point on those of r²SCAN+rVV10. The gap counts a defect's level. The nearest checks against measurements follow. The HSE06 gap, against AlScN, AlBN, AlYN and ZnMgO films: 12% off on 13 values (mark 10%); the changes are 39% off; 7 of 8 go the right way. This missed our marks."], "members": [{"member": "Si", "r²SCAN+rVV10": 4.22, "r²SCAN": 4.23, "PBEsol": 3.56, "LDA": 3.82, "HSE06": 4.92}, {"member": "Ti", "r²SCAN+rVV10": 3.09, "r²SCAN": 3.1, "PBEsol": 2.71, "LDA": 2.72, "HSE06": 3.94}, {"member": "Hf", "r²SCAN+rVV10": 3.3, "r²SCAN": 3.33, "PBEsol": 2.82, "LDA": 2.8, "HSE06": 4.0}], "agreement": {"margin": 0.03, "all methods": {"on_each_member's_sign": {"agree": 3, "disagree": 0}, "on_each_pair's_order": {"agree": 3, "disagree": 0}}, "r²SCAN against r²SCAN+rVV10": {"on_each_member's_sign": {"agree": 3, "disagree": 0}, "on_each_pair's_order": {"agree": 3, "disagree": 0}, "mean_difference": 0.0167, "mean_absolute_difference_as_percent_of_the_mean_size": 0.5, "mean_absolute_difference_in_changes_between_members_as_percent_of_their_mean_size": 1.8}, "PBEsol against r²SCAN+rVV10": {"on_each_member's_sign": {"agree": 3, "disagree": 0}, "on_each_pair's_order": {"agree": 3, "disagree": 0}, "mean_difference": -0.507, "mean_absolute_difference_as_percent_of_the_mean_size": 14.3, "mean_absolute_difference_in_changes_between_members_as_percent_of_their_mean_size": 24.8}, "LDA against r²SCAN+rVV10": {"on_each_member's_sign": {"agree": 3, "disagree": 0}, "on_each_pair's_order": {"agree": 3, "disagree": 0}, "mean_difference": -0.423, "mean_absolute_difference_as_percent_of_the_mean_size": 12.0, "mean_absolute_difference_in_changes_between_members_as_percent_of_their_mean_size": 11.5}, "HSE06 against r²SCAN+rVV10": {"on_each_member's_sign": {"agree": 3, "disagree": 0}, "on_each_pair's_order": {"agree": 3, "disagree": 0}, "mean_difference": 0.75, "mean_absolute_difference_as_percent_of_the_mean_size": 21.2, "mean_absolute_difference_in_changes_between_members_as_percent_of_their_mean_size": 13.3}}}, {"quantity": "the barrier to uniform reversal by the layered hexagonal structure, in meV per formula unit", "methods_and_checks": ["DFT, from structures that the learned potential PET-MAD proposed. Each semilocal functional has its own relaxations, and any other method is a single point on those of r²SCAN+rVV10. A barrier is its top over the starting state, so it leaves out the larger climb from any lower structure on the way. Barriers have no measured values. The nearest checks against measurements follow, for r²SCAN+rVV10. The steepest slope of a uniform reversal's energy against its polarisation, in stress-free cells, against alloy films' coercive fields: 4.0 times as large on 9 values (mark 50%). This missed our marks. In clamped AlScN it's 6 times. Films switch by nuclei and moving walls. That slope's relative changes, against those of coercive fields: the changes are 39% off; 12 of 14 go the right way. This met our marks."], "members": [{"member": "Si", "r²SCAN+rVV10": 273.3, "r²SCAN": 282.6, "PBEsol": 236.0, "LDA": 235.6, "HSE06": 271.0}, {"member": "Ti", "r²SCAN+rVV10": 173.3, "r²SCAN": 182.1, "PBEsol": 141.2, "LDA": 139.0, "HSE06": 171.8}, {"member": "Hf", "r²SCAN+rVV10": 191.9, "r²SCAN": 200.1, "PBEsol": 158.0, "LDA": 157.4, "HSE06": 190.5}], "agreement": {"margin": 2.0, "all methods": {"on_each_member's_sign": {"agree": 3, "disagree": 0}, "on_each_pair's_order": {"agree": 3, "disagree": 0}}, "r²SCAN against r²SCAN+rVV10": {"on_each_member's_sign": {"agree": 3, "disagree": 0}, "on_each_pair's_order": {"agree": 3, "disagree": 0}, "mean_difference": 8.77, "mean_absolute_difference_as_percent_of_the_mean_size": 4.1, "mean_absolute_difference_in_changes_between_members_as_percent_of_their_mean_size": 1.1}, "PBEsol against r²SCAN+rVV10": {"on_each_member's_sign": {"agree": 3, "disagree": 0}, "on_each_pair's_order": {"agree": 3, "disagree": 0}, "mean_difference": -34.4, "mean_absolute_difference_as_percent_of_the_mean_size": 16.2, "mean_absolute_difference_in_changes_between_members_as_percent_of_their_mean_size": 5.2}, "LDA against r²SCAN+rVV10": {"on_each_member's_sign": {"agree": 3, "disagree": 0}, "on_each_pair's_order": {"agree": 3, "disagree": 0}, "mean_difference": -35.5, "mean_absolute_difference_as_percent_of_the_mean_size": 16.7, "mean_absolute_difference_in_changes_between_members_as_percent_of_their_mean_size": 3.4}, "HSE06 against r²SCAN+rVV10": {"on_each_member's_sign": {"agree": 3, "disagree": 0}, "on_each_pair's_order": {"agree": 3, "disagree": 0}, "mean_difference": -1.73, "mean_absolute_difference_as_percent_of_the_mean_size": 0.8, "mean_absolute_difference_in_changes_between_members_as_percent_of_their_mean_size": 0.9}}}, {"quantity": "the barrier on the lowest free path found, in meV per formula unit", "methods_and_checks": ["DFT, from structures that the learned potential PET-MAD proposed. Each semilocal functional has its own relaxations, and any other method is a single point on those of r²SCAN+rVV10. A barrier is its top over the starting state, so it leaves out the larger climb from any lower structure on the way. On a free path the rows of atoms needn't reverse in step, so its barrier depends on the cell's size. The main method is r²SCAN+rVV10. The other methods have only the saddle that is highest in the main one. Barriers have no measured values. The nearest checks against measurements follow, for r²SCAN+rVV10. The steepest slope of a uniform reversal's energy against its polarisation, in stress-free cells, against alloy films' coercive fields: 4.0 times as large on 9 values (mark 50%). This missed our marks. In clamped AlScN it's 6 times. Films switch by nuclei and moving walls. That slope's relative changes, against those of coercive fields: the changes are 39% off; 12 of 14 go the right way. This met our marks."], "members": [{"member": "Si", "r²SCAN+rVV10": 97.1, "r²SCAN": 93.4, "PBEsol": 95.8, "LDA": 99.1, "HSE06": 95.5}, {"member": "Ti", "r²SCAN+rVV10": 84.1, "r²SCAN": 80.9, "PBEsol": 81.6, "LDA": 84.6, "HSE06": 81.2}, {"member": "Hf", "r²SCAN+rVV10": 86.6, "r²SCAN": 83.2, "PBEsol": 83.7, "LDA": 86.5, "HSE06": 84.9}], "agreement": {"margin": 2.0, "all methods": {"on_each_member's_sign": {"agree": 3, "disagree": 0}, "on_each_pair's_order": {"agree": 2, "disagree": 0, "too_close_to_tell": 1}}, "r²SCAN against r²SCAN+rVV10": {"on_each_member's_sign": {"agree": 3, "disagree": 0}, "on_each_pair's_order": {"agree": 3, "disagree": 0}, "mean_difference": -3.43, "mean_absolute_difference_as_percent_of_the_mean_size": 3.8, "mean_absolute_difference_in_changes_between_members_as_percent_of_their_mean_size": 3.8}, "PBEsol against r²SCAN+rVV10": {"on_each_member's_sign": {"agree": 3, "disagree": 0}, "on_each_pair's_order": {"agree": 3, "disagree": 0}, "mean_difference": -2.23, "mean_absolute_difference_as_percent_of_the_mean_size": 2.5, "mean_absolute_difference_in_changes_between_members_as_percent_of_their_mean_size": 12.3}, "LDA against r²SCAN+rVV10": {"on_each_member's_sign": {"agree": 3, "disagree": 0}, "on_each_pair's_order": {"agree": 2, "disagree": 0, "too_close_to_tell": 1}, "mean_difference": 0.8, "mean_absolute_difference_as_percent_of_the_mean_size": 1.0, "mean_absolute_difference_in_changes_between_members_as_percent_of_their_mean_size": 16.2}, "HSE06 against r²SCAN+rVV10": {"on_each_member's_sign": {"agree": 3, "disagree": 0}, "on_each_pair's_order": {"agree": 3, "disagree": 0}, "mean_difference": -2.07, "mean_absolute_difference_as_percent_of_the_mean_size": 2.3, "mean_absolute_difference_in_changes_between_members_as_percent_of_their_mean_size": 10.0}}}, {"quantity": "the polarisation that reverses by the layered hexagonal structure, in μC/cm²", "methods_and_checks": ["DFT, from structures that the learned potential PET-MAD proposed. Each semilocal functional has its own relaxations, and any other method is a single point on those of r²SCAN+rVV10. The nearest checks against measurements follow, for r²SCAN+rVV10. The polarisation, against the remanent one of AlScN, AlBN, AlYN, AlGdN, GaScN and ZnMgO films: 7% off on 15 values (mark 10%); the changes are 37% off; 6 of 6 go the right way. This met our marks."], "members": [{"member": "Si", "r²SCAN+rVV10": 138.3, "r²SCAN": 138.1, "PBEsol": 137.2, "LDA": 139.4}, {"member": "Ti", "r²SCAN+rVV10": 131.9, "r²SCAN": 131.9, "PBEsol": 130.5, "LDA": 132.4}, {"member": "Hf", "r²SCAN+rVV10": 123.8, "r²SCAN": 123.7, "PBEsol": 122.3, "LDA": 124.1}], "agreement": {"margin": 0.3, "all methods": {"on_each_member's_sign": {"agree": 3, "disagree": 0}, "on_each_pair's_order": {"agree": 3, "disagree": 0}}, "r²SCAN against r²SCAN+rVV10": {"on_each_member's_sign": {"agree": 3, "disagree": 0}, "on_each_pair's_order": {"agree": 3, "disagree": 0}, "mean_difference": -0.1, "mean_absolute_difference_as_percent_of_the_mean_size": 0.1, "mean_absolute_difference_in_changes_between_members_as_percent_of_their_mean_size": 1.4}, "PBEsol against r²SCAN+rVV10": {"on_each_member's_sign": {"agree": 3, "disagree": 0}, "on_each_pair's_order": {"agree": 3, "disagree": 0}, "mean_difference": -1.33, "mean_absolute_difference_as_percent_of_the_mean_size": 1.0, "mean_absolute_difference_in_changes_between_members_as_percent_of_their_mean_size": 2.8}, "LDA against r²SCAN+rVV10": {"on_each_member's_sign": {"agree": 3, "disagree": 0}, "on_each_pair's_order": {"agree": 3, "disagree": 0}, "mean_difference": 0.633, "mean_absolute_difference_as_percent_of_the_mean_size": 0.5, "mean_absolute_difference_in_changes_between_members_as_percent_of_their_mean_size": 5.5}}}]}